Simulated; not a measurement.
{"formula": "LaAcCuO4", "space_group": "I4mm", "property": "magnetic ordering temperature, exchange couplings and magnons", "method": {"name": "r²SCAN linear response, with a classical Monte Carlo", "program": "The DFT code and UppASD 6.0.2"}, "notes": ["The spins are turned slightly, with all the electrons free to relax, and the energy is mapped on E = −Σ J e·e over pairs of unit vectors, so a positive J favours parallel spins.", "The response leaves out the U with which the crystal was relaxed.", "The Curie–Weiss temperature is much rougher than an ordering temperature, and can have the wrong sign where couplings compete.", "A coupling's neighbours are the number of such pairs that an atom of its first site has, on average.", "With the same couplings, quantum spins S would have mean-field and Curie–Weiss temperatures (S + 1)/S times as large as these classical ones.", "The values leave out spin–orbit coupling.", "The remaining notes are on the crystal's structure and ground state.", "In our tests on ten oxides and oxychlorides of divalent Cu, the gap in r²SCAN with a U missed measured ones by 0.4 eV on average, and was from 1.0 too narrow to 0.4 too wide.", "r²SCAN+U can choose the wrong magnetic order, or give one to a crystal that really has none."], "caution": "Some of these results are doubtful; see the notes after them.", "structure": {"cell": {"a": 3.822, "c": 13.483}, "sites": [["La", "2a", 0, 0, 0], ["Cu", "2a", 0, 0, 0.3694], ["Ac", "2a", 0, 0, 0.7235], ["O", "2a", 0, 0, 0.1754], ["O", "2a", 0, 0, 0.5425], ["O", "4b", 0, 0.5, 0.366]], "relaxed_in": "r²SCAN+U (U = 3 eV on Cu)", "starting_structure": "a calculated one from the Alexandria database"}, "values": {"neel_temperature_K": 248, "mean_field_temperature_K": 469, "curie_weiss_temperature_K": -237, "model_keeps_the_order": true, "magnon_bandwidth_meV": 475, "fastest_magnon_speed_km_per_s": 160, "mean_spins_with_what_they_induce_μB": {"Cu": 0.66}, "chief_couplings": [{"pair": "Cu–Cu", "distance_Å": 3.82, "neighbours": 4, "spins": "opposed", "J_meV": -20.7}, {"pair": "Cu–Cu", "distance_Å": 5.4, "neighbours": 4, "spins": "parallel", "J_meV": 8.2}, {"pair": "Cu–Cu", "distance_Å": 7.64, "neighbours": 4, "spins": "parallel", "J_meV": -1.1}, {"pair": "Cu–Cu", "distance_Å": 8.55, "neighbours": 8, "spins": "opposed", "J_meV": -1.2}]}, "ground_state": {"method": "r²SCAN+U", "program": "dft", "energy_above_hull_meV_per_atom": 17, "magnetic_order": "antiferromagnetic"}, "notes_on_the_results": {"notes": ["In this calculation it is an insulator.", "All of one atom's couplings add up to: Cu +121 meV. In such a sum each counts as positive where it favours this order. The model fades them out between 7 and 14 Å, and each sum is of the faded ones, though the chief couplings are given whole. In the model, parallel spins lie 91 meV per spin above this order, with the structure held.", "In the model this order is stable against every small turn, so no spiral, canting or other order lies lower.", "In one direction its order has next to no stiffness, since its layers or chains are hardly coupled or since couplings cancel, and a lone layer or chain of such spins never quite orders. So the Monte Carlo's figure is only an estimate: the temperature at which the order spreads across the finite sample that was simulated, or across one of its layers. Whether and where the real crystal orders would depend on its anisotropy and on quantum fluctuations, which are left out.", "The magnons are from linear spin-wave theory without anisotropy. The long waves' speed in the slowest direction couldn't be settled.", "The response is on a k-mesh of 162 points, with a smearing of 0.05 eV.", "On Cu, r²SCAN's magnons are probably too high, as Sr₂CuO₂Cl₂'s are by nearly half."]}, "run_times": {"this_property": ["r²SCAN single point (14 atoms, 72 k-points, spin-polarised, light settings): 48 s on 4 vCPUs (Intel Xeon).", "r²SCAN single point with exchange couplings (14 atoms, 162 k-points, spin-polarised): 2.6 min on 16 vCPUs (Intel Xeon).", "UppASD, classical Heisenberg Monte Carlo temperature scan with the model's ground state and spin waves (2 spins and 110 couplings per cell, supercells of some thousands of spins): 2.6 min on 2 vCPUs (AMD EPYC).", "Together these used 50 vCPU-minutes."]}}